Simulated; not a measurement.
{"formula": "Sc3Ni2Si4", "space_group": "C2/m", "property": "electric field gradients and quadrupole couplings", "method": {"name": "r²SCAN", "program": "our DFT code", "known_error": "In our tests on 74 crystals, 83 quadrupole couplings of various elements lay typically 10% from the measured ones, and within 25% four times in five, though small ones can be far off."}, "notes": ["The gradients are for atoms at rest. Vzz is the tensor's principal value of largest size. A coupling is the size of eQVzz/h, for the isotope's tabulated quadrupole moment Q (Stone, IAEA, INDC(NDS)-0833, 2021). A site's number counts its element's sites in the structure's order.", "The gradient at Ni is less sure than the known error says. In our repeats of gradients over 0.3 × 10²¹ V/m² that passed our other checks, our DFT code's and VASP's sizes differed by over a quarter at 17 of 48 sites of Ni and 12 of 44 of Ir, against 4% of all others."], "caution": "Some of these results are doubtful; see the notes after them.", "values": {"sites": {"Sc1": {"Vzz_1e21_V_per_m2": -1.59, "asymmetry": 0.69, "Vzz_axis": "at 59° to its shortest bond (to Si)", "isotope": "45Sc", "quadrupole_coupling_size_MHz": 8.45, "highest_NQR_line_MHz": 1.72}, "Sc2": {"Vzz_1e21_V_per_m2": -0.63, "asymmetry": 0.08, "Vzz_axis": "towards a neighbouring Si", "isotope": "45Sc", "quadrupole_coupling_size_MHz": 3.35, "highest_NQR_line_MHz": 0.718}, "Ni": {"Vzz_1e21_V_per_m2": 2.03, "asymmetry": 0.47, "isotope": "61Ni", "quadrupole_coupling_size_MHz": 7.95, "highest_NQR_line_MHz": 4.12}, "Si1": {"Vzz_1e21_V_per_m2": -3.23, "asymmetry": 0.92}, "Si2": {"Vzz_1e21_V_per_m2": -3.72, "asymmetry": 0.43}}}, "structure": {"cell": {"a": 9.91, "b": 3.899, "c": 7.517, "beta": 106.74}, "sites": [["Sc", "2a", 0, 0, 0], ["Sc", "4i", 0.3774, 0, 0.3062], ["Ni", "4i", 0.3099, 0, 0.6349], ["Si", "4i", 0.087, 0, 0.4068], ["Si", "4i", 0.2844, 0, 0.9262]], "relaxed_in": "r²SCAN", "starting_structure": "a calculated one from the Alexandria database"}, "ground_state": {"method": "r²SCAN", "program": "our DFT code", "energy_above_hull_meV_per_atom": 24, "magnetic_order": "none"}, "notes_on_the_results": {"notes": ["At Ni, Si1 and Si2, a coarser mesh of k-points may change the gradient by up to a quarter, or by 0.04 × 10²¹ V/m² where it is small.", "Where the asymmetry is near 1, Vzz's sign and axis say little.", "The remaining notes are on the crystal's structure and ground state.", "The crystal lies 24 meV per atom above another structure of this formula, one from the Materials Project in space group Pnma."]}, "run_times": {"this_property": ["Our DFT code, r²SCAN single point with electric field gradients, 2 runs (9 atoms): 19 s (1,512 k-points) and 38 s (3,240 k-points) on 16 vCPUs (AMD EPYC)."]}}